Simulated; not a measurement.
{"formula": "Ce2ICl5", "space_group": "Pm", "property": "Bader charges", "method": {"name": "r²SCAN+U (U = 1 eV on Ce), with Bader's analysis of the density", "program": "our DFT code", "known_error": "In our tests on over 100 crystals, our DFT code's and VASP's mean charges of an element differed by 0.01 e in the median, and by about 0.3 e at most, in perchlorates, where our DFT code's match a calculation with all the electrons."}, "notes": ["A Bader charge is not an oxidation state: in a salt it's usually smaller, and in an alloy it also counts how the atoms share the space.", "Our own script averages the atoms' charges, and gives any maximum of the density on a bond between two like atoms of a non-metal or metalloid to those atoms.", "The values leave out spin–orbit coupling.", "The remaining notes are on the crystal's structure and ground state.", "In our tests on UO₂, CeO₂ and CeF₃, the gap in r²SCAN+U was about 1 to 3 eV too narrow (against the measured gaps in Chen and Kaltsoyannis, J. Phys. Chem. C 126, 11426, 2022; Lukens et al., Chemical Science, 2023; and Itoh et al., Journal of Luminescence, 2009).", "r²SCAN+U can choose the wrong magnetic order, or give one to a crystal that really has none."], "caution": "The crystal's structure or ground state is in some doubt; see the notes after the results.", "values": {"mean_charges_e": {"Ce": 2.08, "I": -0.56, "Cl": -0.72}, "mean_basin_volumes_Å3": {"Ce": 19.6, "I": 42.1, "Cl": 27.9}}, "structure": {"cell": {"a": 7.48, "b": 4.328, "c": 7.842, "beta": 116.12}, "sites": [["Ce", "1a", 0, 0, 0], ["Ce", "1b", 0.3469, 0.5, 0.6708], ["I", "1a", 0.4255, 0, 0.4001], ["Cl", "1a", 0.0754, 0, 0.6344], ["Cl", "1a", 0.5768, 0, 0.931], ["Cl", "1b", 0.2642, 0.5, -0.0006], ["Cl", "1b", 0.7786, 0.5, 0.75], ["Cl", "1b", 0.9798, 0.5, 0.2431]], "relaxed_in": "r²SCAN+U (U = 1 eV on Ce)", "starting_structure": "a calculated one from the Open Quantum Materials Database"}, "ground_state": {"method": "r²SCAN+U", "program": "our DFT code", "energy_above_hull_meV_per_atom": 21, "magnetic_order": "ferromagnetic", "kind_of_order_is_decided_in_this_method": false}, "notes_on_the_results": {"notes": ["The basins leave out 3% of the cell, where the density is under 0.001 electrons per bohr³.", "The remaining notes are on the crystal's structure and ground state.", "The magnetic order is undecided, since the lowest states are too close to rank with confidence."]}, "run_times": {"this_property": ["Our DFT code, r²SCAN+U single point with Bader charges (8 atoms, 180 k-points, spin-polarised): 5.0 min on 16 vCPUs (Intel Xeon)."]}}